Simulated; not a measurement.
{"film": "amorphous In–Ga–Zn oxide (In:Ga:Zn = 4:2:3)", "defect": "an oxygen vacancy", "method": "Plane-wave PAW DFT in VASP 6.6.1, with the potentials In_d, Ga_d_GW, Zn, O and H, at 450 eV, in a periodic amorphous cell of about 72 metal atoms, made self-consistent at the one k-point (¼, ¼, ¼). Each run begins with a rough one in PBEsol, which in a charged cell gives a BRMIX warning, as it starts from neutral atoms. Every run is a single point at a structure that r²SCAN relaxed in our DFT code, in a cell that a learned potential had quenched. A defect's structure is a minimum from a search about one site. It needn't be the lowest there, nor its charge the stable one. The cell has one defect for about 100 O, and a uniform background cancels any charge. Its O are matched to the perfect film's by the least movement, which also names any vacant site, and a distance from the defect is from the nearest of that site and its H. r²SCAN and LAK are meta-GGAs, and HSE06 is a screened hybrid. A shift is a core electron's binding energy, as XPS sees it, less its element's mean in the perfect cell. An initial-state shift has no hole, and is that of the depth of r²SCAN's 1s level, for the metals too. A shift with the hole comes from the cost in total energy of taking an electron from one atom's O 1s, In 3d, Ga 2p or Zn 2p shell and out of the cell, while the valence electrons relax, without spin, and the atoms and the other core electrons are held. That cost less the 1s level's depth is set against its mean over eight O, or two atoms of that metal, drawn at random from the perfect cell, and the difference is added to the initial-state shift. A defect's cell is aligned with the perfect one on the levels of the half of the atoms that lie furthest from the defect. The atoms described are any hydroxyl's O, the nearest metal to any H on metal and, where electrons are trapped, the nearby metal or pair of metals whose spheres gain most s electrons in r²SCAN. Beside an H, those must also match the metals that hold the electrons in our DFT code. If that leaves no O or no metal, the most changed one is added, which is that within 4 Å whose 1s level the defect moves most, up or down. In, Ga and Zn count as bonded to O within 2.65, 2.35 and 2.5 Å, and to H within 2.45, 2.2 and 2.25, and H to O within 1.3.", "film's_making": "The film is modelled by 6 cubic, periodic and stoichiometric cells of 168 atoms, with no surface and no hydrogen of their own. A learned potential cooled each from a melt, at 10 K/ps from 1,900 to 700 K, at no pressure. 2 more of this film's cells were dropped for beginning to crystallise. r²SCAN relaxed the cells to zero pressure, though a cube keeps a shear stress of about 1 GPa, and aged them: it put a vacancy (neutral, and +2) or a proton at each O, or a hydride beside each metal atom, relaxed, undid that and relaxed again, and kept any form that was over 0.04 eV lower with no O–O or metal–metal bond. A wider search can still find lower ones. A sputtered or ALD film isn't made so, and its structure may differ.", "known_errors": "An initial-state shift can have the wrong sign beside a defect: in our first 450 or so defects, r²SCAN's hole added 0.4 to 1.0 eV at a hydroxyl, and took 0.3 to 1.0 eV from a metal with trapped electrons, 0.2 ± 0.1 from a hydride's metal and 0.1 ± 0.2 from an O beside a vacancy. Beside a charged defect that was alone, with no free carriers, the shifts would be roughly 0.2 eV higher for each positive charge and lower for each negative one, which can be 100% of them, and that isn't added. The few drawn atoms leave the zero of the shifts with a hole unsure by about 0.04 eV, or 8% of a shift of 0.5 eV. In five defects' cells, a cutoff of 600 eV or four k-points moved r²SCAN's shifts by at most 0.01 eV, or 2% of their mean size. Between gases, such shifts were within about 5% of those of PySCF with all electrons, though each metal had only two or three gases. No larger cell was tried, and no second code has repeated a film.", "lab_check": "Against hydroxyls' measured O 1s shifts in eight crystalline hydroxides and oxyhydroxides, r²SCAN's were 14% (0.16 eV) off on average, mostly too small, which passes our bar of 25%. LAK's and HSE06's were 12% off. In amorphous InGaZnO₄, ZnGa₂O₄ and ZnAl₂O₄, seven separations of O 1s from a metal's line, less the same in that metal's own oxide, were 92% (0.23 eV) off in r²SCAN, which misses that bar, though the sources themselves scatter by 0.1 to 0.3 eV. The shifts of metal–metal bonds in GaSe and InSe had the right sign and were 33% too small, but are too few for a test. No shift at a vacancy or a hydride was checked.", "series": "XPS shifts: oxygen vacancies in amorphous In–Ga–Zn oxide (In:Ga:Zn = 4:2:3)", "cell": {"name": "cell 6, site 97", "atoms_with_no_defect": "In32 Ga16 Zn24 O96", "side_Å": 13.03, "film's_density_g/cm³": 6.04}, "charge": "+2", "metals_about_the_vacant_site_in_the_perfect_film": "InGaZn", "atoms_within_4_Å_of_the_defect_or_described_below,_by_their_numbers_in_this_cell,_xyz_in_Å": "the vacant site: 0.00 0.00 0.00; In 20: 0.67 0.53 -2.18; Zn 50: 1.58 1.79 1.30; Zn 52: -1.52 2.27 0.09; O 119: -0.21 2.22 1.60; O 117: -0.19 2.34 -1.47; O 148: 2.54 -0.18 -1.43; O 78: -1.56 -0.91 2.42; O 107: 0.02 -2.95 -0.96; O 154: -2.13 0.64 -2.25; O 155: 2.08 -2.01 1.29; Ga 35: -2.94 -0.57 1.22; O 132: -2.67 1.28 1.39; O 149: -2.93 -1.45 -0.33; Ga 33: 0.94 -3.24 0.61; In 29: -1.21 1.10 3.06; O 123: -0.02 -1.02 -3.40; O 89: 2.31 2.68 -0.50; O 94: 3.24 0.92 1.48; In 21: 3.66 -1.10 0.33; In 6: -2.06 -3.38 -0.58", "about_this_form": ["The film doesn't go back once this defect is undone, so its changes include a lasting rearrangement."], "atoms": [{"line": "O 1s of atom 117", "is": "the most changed O within 4 Å", "neighbours_(and_how_many_O_each_metal_has)": "Ga at 2.04 Å (5 O), Zn at 2.06 Å (4 O), In at 2.11 Å (4 O), In at 2.26 Å (6 O)", "from_the_defect_Å": 2.77, "in_the_perfect_film": "Ga at 1.97 Å (5 O), Zn at 2.06 Å (5 O), In at 2.17 Å (6 O), In at 2.20 Å (5 O)", "moved_from_there_Å": 0.14, "initial-state_shift_in_r²SCAN_eV": 0.42, "of_which_the_change_from_the_perfect_film_eV": 0.5, "shift_with_the_hole_eV": {"r²SCAN": 0.14, "LAK": 0.12, "HSE06": 0.16}}, {"line": "In 3d of atom 20", "is": "the most changed metal within 4 Å", "neighbours": "O at 2.09, 2.11, 2.13 and 2.14 Å; nearest metal Zn at 3.11 Å", "from_the_defect_Å": 2.34, "in_the_perfect_film": "O at 2.10, 2.11, 2.20, 2.21 and 2.30 Å; nearest metal Zn at 3.14 Å", "moved_from_there_Å": 0.29, "initial-state_shift_in_r²SCAN_eV": 0.81, "of_which_the_change_from_the_perfect_film_eV": 0.43, "shift_with_the_hole_eV": {"r²SCAN": 0.66, "LAK": 0.66, "HSE06": 0.74}}], "other_atoms_within_4_Å": {"columns": "the atom (and its neighbours), its distance from the defect in Å, its initial-state shift in r²SCAN, and the change in that from the perfect film, in eV", "rows": ["Zn 50 (4 O) 2.72 0.56 0.20", "Zn 52 (4 O, was 5 O) 2.73 0.23 0.02", "O 119 (In2Zn2) 2.75 0.35 0.20", "O 148 (In4) 2.92 0.42 0.09", "O 78 (InGa2) 3.02 0.24 0.24", "O 107 (In2Ga) 3.10 0.03 -0.18", "O 154 (In2Zn) 3.16 -0.35 -0.18", "O 155 (InGaZn) 3.17 -0.38 -0.26", "Ga 35 (4 O) 3.23 0.08 -0.04", "O 132 (InGaZn2) 3.27 0.26 -0.10", "O 149 (In2Ga, was InGaZn) 3.29 0.01 -0.24", "Ga 33 (4 O) 3.43 -0.15 -0.24", "In 29 (5 O) 3.47 0.15 -0.04", "O 123 (In2Zn2) 3.54 0.42 0.09", "O 89 (In2GaZn) 3.57 -0.09 -0.22", "O 94 (In2Zn2) 3.68 -0.01 -0.06", "In 21 (6 O) 3.84 -0.25 -0.24", "In 6 (5 O) 4.00 -0.36 -0.11"]}, "initial-state_shifts_in_r²SCAN_of_the_cell's_95_O": {"mean_change_from_the_perfect_film_of_the_12_within_4_Å_eV": -0.01, "greatest_eV": {"here": 0.7, "at_the_same_sites_in_the_perfect_film": 0.78}, "number_over_+0.8_eV": {"here": 0, "at_the_same_sites_in_the_perfect_film": 0}}, "rough_addition_to_the_shifts_beside_the_defect_if_it_were_alone,_with_no_background_or_free_carriers,_as_a_point_charge_in_the_film's_calculated_static_permittivity_eV": 0.39, "mean_seconds_for_one_hole_on_16_vCPUs,_with_the_last_two_starting_from_r²SCAN's_orbitals": {"the start in PBEsol": 328, "r²SCAN": 683, "LAK": 738, "HSE06": 3457}, "run_times": ["r²SCAN ground state, with core levels and field gradients, in VASP, 2 runs (167 to 168 atoms): 496 to 617 s each on 16 vCPUs (AMD EPYC).", "single points with a core hole in r²SCAN, then LAK, then HSE06, in VASP, 2 runs (167 atoms): 5,156 to 5,258 s each on 16 vCPUs (AMD EPYC).", "LAK ground state, with core levels and field gradients, in VASP (167 atoms): 903 s on 16 vCPUs (AMD EPYC).", "HSE06 ground state, with core levels and field gradients, in VASP (167 atoms): 3,241 s on 16 vCPUs (Intel Xeon)."]}